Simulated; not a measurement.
{"formula": "Y2RuPt3Ge4", "space_group": "P-4m2", "property": "optical response and colour of a metal", "method": {"name": "r²SCAN", "program": "dft", "known_error": "In our tests on 21 metals, its reflectance near 633 nm missed the measured one by 4 percentage points in the median, but by 19 to 28 in copper, TiN and AuAl₂, and in an earlier test by 38 in VN."}, "notes": ["The spectrum is that of independent particles, without local fields or spin–orbit coupling. The free electrons' damping isn't calculated, but taken as 0.1 eV. The transitions between bands are smeared by 0.1 eV, and their lifetimes, which would smooth peaks and dips, are left out.", "A reflectance is a flat surface's at normal incidence, and the colour is that of its mirror reflection in daylight. They and ε are means over polarisations. The film is free-standing and has that mean ε, and the sunlight is AM1.5G. The sphere is far smaller than the wavelength, and a value for a range is a mean over photon energy.", "The lowest plasmon is taken as the first energy at which ε₁ rises through zero with an ε₂ under 2, or under 5 if that zero is sharp. The strongest peak of energy loss can lie far higher. Over 8 eV ε₁ often grazes zero, so the plasmon can be many eV wide, and another zero could have counted. Its energy hasn't been tested against measurement."], "structure": {"cell": {"a": 4.177, "c": 10.378}, "sites": [["Y", "2g", 0, 0.5, 0.2487], ["Ru", "1a", 0, 0, 0], ["Pt", "1b", 0.5, 0.5, 0], ["Pt", "2g", 0, 0.5, 0.6356], ["Ge", "1c", 0.5, 0.5, 0.5], ["Ge", "1d", 0, 0, 0.5], ["Ge", "2g", 0, 0.5, 0.8704]], "relaxed_in": "r²SCAN", "starting_structure": "a calculated one from the Alexandria database"}, "values": {"unscreened_plasma_energy_of_free_electrons_eV": 4.04, "least_unscreened_plasma_energy_over_polarisations_eV": 2.05, "polarisation_of_plasmon_and_onset": "across c", "lowest_plasmon_eV": 17.57, "interband_onset_eV": null, "reflectance_percent": {"450 nm": 43, "550 nm": 51, "633 nm": 57, "650 nm": 58}, "permittivity_at_633_nm": {"ε1": -3.5, "ε2": 20}, "interband_ε2": {"0.5 eV": 36, "0.75 eV": 37, "1 eV": 28, "1.25 eV": 28, "1.5 eV": 23, "2 eV": 18, "3 eV": 12, "5 eV": 8.1}, "plasmonic_quality_−ε1/ε2_at_633_nm": 0.18, "colour_CIELAB": {"L*": 77, "a*": 2, "b*": 8, "C*": 8}, "sunlight_absorbed_by_an_opaque_piece_percent": 44, "daylight_through_a_10_nm_film_percent": 29, "width_of_hyperbolic_range_eV": 0.0, "absorption_of_a_small_sphere_in_water_um2_per_um3": {"400 to 700 nm": 18, "700 to 1350 nm": 5.5}, "mean_interband_ε2_from_800_to_2500_nm": 31}, "ground_state": {"method": "r²SCAN", "program": "dft", "energy_above_hull_meV_per_atom": 0, "magnetic_order": "none"}, "notes_on_the_results": {"notes": ["The free electrons' plasma energy is 4.04 eV (4.7 across c and 2.1 along c). The plasmon is given for light polarised across c, where the crystal conducts best. That polarisation's ε₁ first rises through zero at 1.04 eV, but with an ε₂ of 22 that is too damped to count as a plasmon. The lowest zero that is sharp, or has little loss, is the plasmon at 17.57 eV.", "Up to 8 eV, the mean ε₂ of the transitions between bands has a local peak of 11 at 4.3 eV. For light polarised across c, the ε₂ of the transitions between bands is already over 1 at 0.3 eV, the lowest energy that is looked at, so no onset is given. A clear window, in which it stays under 1 just above the plasmon, is looked for only where the plasmon lies under 5 eV.", "The absorption of a small sphere of it in water has no strong, clear peak between 0.5 and 5 eV, but rises to 50 μm² per μm³ by 5 eV. The sphere's plasmon needs ε₁ near −3.5 and a small ε₂.", "From 4.53 eV to 7.03 eV, ε₁ is negative for one polarisation and positive for another, and that is the widest of several such stretches. But to count as hyperbolic it has to be larger in size than ε₂ in both, and no such range is 0.05 eV wide. Within that stretch it comes nearest at 6.04 eV, where ε is 1.6 + 7.7i across c and −1.1 + 7.3i along c."]}, "run_times": {"this_property": ["r²SCAN single point with independent-particle optics (10 atoms, 384 k-points, 192-point k-mesh for the optics, 160 bands, k·p interpolation between the k-points): 3.1 min on 4 vCPUs (AMD EPYC)."]}}